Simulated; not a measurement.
{"formula": "NaMn2VF8", "space_group": "Cmmm", "property": "electric field gradients and quadrupole couplings", "method": {"name": "r²SCAN+U (U = 1.7 eV on Mn and 1 eV on V)", "program": "dft", "known_error": "In our tests on 74 crystals, none a known magnet or with a U, 83 quadrupole couplings lay typically 10% from the measured ones, but small ones can be far off, and in four salts with nearly degenerate d orbitals Fe's Mössbauer splittings were mostly 1.6 to 3 times too large."}, "notes": ["The gradients are for atoms at rest. Vzz is the tensor's principal value of largest size. A coupling is the size of eQVzz/h, for the isotope's tabulated quadrupole moment Q (Stone, IAEA, INDC(NDS)-0833, 2021). A site's number counts its element's sites in the structure's order.", "The gradients are those of the magnetic state, whose order, uneven filling of the orbitals or slight distortion can give a site a gradient or an asymmetry that the structure's symmetry forbids. Where it makes a site's atoms differ, the largest is given. An NQR line leaves out the hyperfine field of that order, which would split it.", "The remaining notes are on the crystal's structure and ground state.", "In our tests on five chlorides and bromides, the gap in r²SCAN with a U was up to 1.5 eV too narrow. We have tested no fluoride, whose gap may be several eV too narrow.", "r²SCAN+U can choose the wrong magnetic order, or give one to a crystal that really has none."], "caution": "Some of these results are doubtful; see the notes after them.", "structure": {"cell": {"a": 6.868, "b": 6.886, "c": 6.575}, "sites": [["Na", "2a", 0, 0, 0], ["Mn", "4l", 0, 0.5, 0.248], ["V", "2d", 0, 0, 0.5], ["F", "4i", 0, 0.3134, 0], ["F", "4j", 0, 0.2942, 0.5], ["F", "8o", 0.1927, 0, 0.2881]], "relaxed_in": "r²SCAN+U (U = 1.7 eV on Mn and 1 eV on V)", "starting_structure": "a calculated one from the Alexandria database"}, "values": {"sites": {"Na": {"Vzz_1e21_V_per_m2": -1.56, "asymmetry": 0.75, "Vzz_axis": "along b (towards a neighbouring F)", "isotope": "23Na", "quadrupole_coupling_size_MHz": 3.92, "highest_NQR_line_MHz": 2.14}, "Mn": {"Vzz_1e21_V_per_m2": -2.56, "asymmetry": 0.16, "isotope": "55Mn", "quadrupole_coupling_size_MHz": 20.4, "highest_NQR_line_MHz": 6.1}, "V": {"Vzz_1e21_V_per_m2": -8.2, "asymmetry": 0.15, "isotope": "51V", "quadrupole_coupling_size_MHz": 10.3, "highest_NQR_line_MHz": 2.2}, "F1": {"Vzz_1e21_V_per_m2": 4.3, "asymmetry": 0.8}, "F2": {"Vzz_1e21_V_per_m2": -7.23, "asymmetry": 0.89}, "F3": {"Vzz_1e21_V_per_m2": 7.82, "asymmetry": 0.71}}}, "ground_state": {"method": "r²SCAN+U", "program": "dft", "energy_above_hull_meV_per_atom": 11, "magnetic_order": "antiferromagnetic"}, "notes_on_the_results": {"notes": ["Where the asymmetry is near 1, Vzz's sign and axis say little.", "The remaining notes are on the crystal's structure and ground state.", "The electrons with a U may settle in several states, and this is the lowest that a search found in this cell."]}, "run_times": {"this_property": ["r²SCAN+U single point with electric field gradients (24 atoms, 128 k-points, spin-polarised): 32 s on 16 vCPUs (Intel Xeon)."]}}